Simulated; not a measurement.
{"formula": "TlCuF3", "space_group": "I4/mcm", "property": "magnetic ground state among collinear orders", "method": {"name": "r²SCAN", "program": "dft", "known_error": "On insulators without a U in our tests, it told rightly whether a magnet has a net moment or is an antiferromagnet in 124 of 135, missed measured ordered moments by 0.4 μB on average, and gave an order to 9 of 22 that really have none. Its competing phases and elements may have used any of our builds. Put on one zero, their energies agreed within 0.13 meV per atom in nine of ten, but about one magnetic run in fifty ended in another state."}, "notes": ["The moments are spins alone, and a site's is that within a sphere whose radius is about 0.4 of its atom's shortest bond.", "A label such as F2 counts that element's sites, in the structure's order.", "The values with spin–orbit coupling rest on a further run, with no atom moved and the spins started along c. All the others leave it out."], "caution": "Some of these results are doubtful; see the notes after them.", "structure": {"cell": {"a": 6.064, "c": 7.828}, "sites": [["Tl", "4a", 0, 0, 0.25], ["Cu", "4d", 0, 0.5, 0], ["F", "4b", 0, 0.5, 0.25], ["F", "8h", 0.2191, 0.7191, 0]], "relaxed_in": "r²SCAN", "starting_structure": "a calculated one from the Alexandria database"}, "values": {"magnetic_order": "antiferromagnetic", "kind_of_order_is_decided_in_this_method": true, "net_moment_μB_per_formula_unit": 0.0, "site_moments_μB": {"Cu": [0.72, -0.72], "F2": [0.06, -0.06]}, "with_spin_orbit": {"sizes_of_spin_moments_μB": {"Cu": 0.72}}, "without_it_on_the_same_k_points": {"sizes_of_spin_moments_μB": {"Cu": 0.72}}, "list_of_orders": [{"order": "the ground state's order (spins opposed in all of the Cu–Cu pairs at 3.96 Å and none at 4.26 Å)", "energy_meV_per_magnetic_atom": -57}, {"order": "spins opposed in all of the Cu–Cu pairs at 3.96 Å and half at 4.26 Å", "energy_meV_per_magnetic_atom": -48}, {"order": "spins opposed in all of the Cu–Cu pairs at 3.96 Å and all at 4.26 Å", "energy_meV_per_magnetic_atom": -39}, {"order": "spins opposed in half of the Cu–Cu pairs at 3.96 Å and half at 4.26 Å", "energy_meV_per_magnetic_atom": -25}, {"order": "parallel spins", "energy_meV_per_magnetic_atom": 0}]}, "ground_state": {"method": "r²SCAN", "program": "dft", "energy_above_hull_meV_per_atom": 0}, "notes_on_the_results": {"notes": ["By their coarse meshes of k-points, the list's energies can be several meV off.", "Spins are opposed in all of the Cu–Cu pairs at 3.91 Å and in none at 4.29 Å. The spins form alternating (001) layers, 3.9 Å apart. The pairs that F bridges at over 140° are Cu–F–Cu at 3.91 Å (180°), all opposed; and Cu–F–Cu at 4.29 Å (180°), all parallel.", "This is the lowest state found from eight collinear starts. The list's distances and energies, per Cu, are from rougher runs with fewer k-points, on the structure relaxed from parallel spins. With the two compared states relaxed and with the full k-points, this state lies 60 meV per Cu below parallel spins. The list leaves out further states, from +0.4 up.", "Without a U, the gap in r²SCAN of a compound with moments on an open d shell can be several times too narrow."]}}